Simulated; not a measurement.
{"formula": "BaIr2Sn2", "space_group": "I4/mmm", "property": "plasma frequency and Fermi velocity", "method": {"name": "r²SCAN", "program": "The DFT code and BoltzTraP2 26.3.1", "known_error": "In our tests on 28 metals, its plasma frequencies missed the measured ones by 13% in the median and were mostly too high, most of all in the magnets Fe and FeSn, at 1.7 and 2.6 times the measured."}, "notes": ["BoltzTraP2 interpolated the bands from 161 irreducible k-points. The sums over the Fermi surface are at 300 K, without spin–orbit coupling. The plasma frequency is Drude's, unscreened. All electrons are taken to have one mean free path λ, which isn't calculated. Correlations that make electrons heavier are left out."], "caution": "The crystal's structure or ground state is in some doubt; see the notes after the results.", "values": {"plasma_frequency_eV": 3.46, "rms_fermi_velocity_1e5_m_per_s": 6.51, "resistivity_times_mean_free_path_1e-16_ohm_m2": 28.5, "lowest_plasma_frequency_eV": 2.8, "highest_plasma_frequency_eV": 4.49, "resistivity_times_mean_free_path_along_best_axis_1e-16_ohm_m2": 20.2, "resistivity_times_mean_free_path_along_worst_axis_1e-16_ohm_m2": 35.8}, "structure": {"cell": {"a": 4.471, "c": 12.03}, "sites": [["Ba", "2a", 0, 0, 0], ["Ir", "4d", 0, 0.5, 0.25], ["Sn", "4e", 0, 0, 0.3636]], "relaxed_in": "r²SCAN", "starting_structure": "a calculated one from the Alexandria database"}, "ground_state": {"method": "r²SCAN", "program": "dft", "energy_above_hull_meV_per_atom": 27, "magnetic_order": "none"}, "notes_on_the_results": {"notes": ["The plasma frequency is 2.80 eV in the ab plane and 4.49 along c, with a root mean square of 3.46. On their own k-mesh, these sums have 0.26 states per eV and atom at the Fermi level.", "The resistivity times λ is 35.8 × 10⁻¹⁶ Ω m² in the ab plane and 20.2 along c, with a harmonic mean of 28.5.", "The remaining notes are on the crystal's structure and ground state.", "Another structure of this formula, one from OQMD in space group P4/nmm, lies 13 meV per atom below the crystal."]}, "run_times": {"this_property": ["r²SCAN single point with band energies, 3 runs (5 atoms, 400 k-points): from 15 s (bands at 87 k-points) to 23 s (bands at 320 k-points) on 4 vCPUs (AMD EPYC), summing to 58 s.", "BoltzTraP2, band interpolation and Boltzmann transport, 2 runs (5 atoms, 5 bands): 6 s (87 irreducible k-points) and 6 s (161 irreducible k-points) on 4 vCPUs (AMD EPYC).", "Together these used 4.7 vCPU-minutes."]}}